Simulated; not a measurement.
{"material": "amorphous SiO₂/largely crystalline HfO₂ with an oxide layer of 75% Nb and 25% Ta", "family": "dipole layers between amorphous silica and largely crystalline hafnia", "design": {"dopant": "Ta", "codopant": "Nb", "share": 75}, "added_cations_1e14_per_cm2": {"Nb": 5.44, "Ta": 1.81}, "method": "Learned potentials made this structure. NEP89 quenched the two films, and PET-MAD relaxed them, and then, with every mass set to 25 u, melted the middle of the stack at 5000 K, held it at 3200 K for 4.5 ps, cooled it to 1400 K in 9 ps and then to 100 K, and relaxed it. r²SCAN at 500 eV (PAW, Γ point, dipole correction) then relaxed it for up to 12 steps, towards 0.12 eV/Å. Atoms tagged 0 stayed where the potentials put them, and those tagged 2 moved as one body. The undoped stacks' and crystalline oxides' values were calculated beforehand in the DFT code, with the same PAW files. A threshold shift is the vacuum step of a blank, which is the same stack with a layer of HfO₂, less this stack's.", "check_against_measurements": "This method missed its check: for six elements, differences between mean shifts were 0.32 V off, where 0.25 was allowed and predicting no change gives 0.44. That supports a large change's direction, and not its size. The other quantities are unchecked. No measured shift was compared for Nb.", "limits": "There is no silicon channel, gate metal or fixed charge, and the layer was put at the interface by hand. The potentials have no explicit long-range electrostatics. PET-MAD's energies favour large dipoles more than r²SCAN's do, so it probably exaggerates differences between layers. The slab's free faces can set its gap. The melt's height is fixed by an assumed volume for each oxide, which the added thickness mostly repeats.", "note": "This is one small glass. Its step scatters from glass to glass by 0.6 to 1.2 V, depending on the layer, so only the mean of many is a prediction. A state's shares are as the DFT code divides it among the atoms, and another division would give other shares.", "zero_of_the_shifts": "The blank only adds HfO₂ to HfO₂, which should shift nothing, yet its vacuum step lies 0.26 ± 0.05 V from that of the stack with no layer, for an unknown cause. So the zero of these shifts is unsure by about that much, and those from the blank were mostly more negative than the measured ones.", "threshold_shift_of_all_cells_V": {"mean": -0.292, "standard_error": 0.065, "cells": 128, "mean_from_the_stack_with_no_layer": -0.027}, "r2SCAN": {"vacuum_step_hafnia_less_silica_eV": -1.075, "slab_gap_eV": 3.344, "highest_filled_state_shares": {"Si": 0.0, "O": 0.94, "Hf": 0.05, "Nb": 0.01, "Ta": 0.0}, "lowest_empty_state_shares": {"Si": 0.01, "O": 0.33, "Hf": 0.01, "Nb": 0.59, "Ta": 0.06}, "threshold_shift_V": -0.329, "largest_force_left_eV_per_angstrom": 0.161, "dopants": {"Nb": {"effective_coordination_number": 4.72, "oxygen_bond_angstrom": 1.903, "share_of_its_oxygens_on_Si": 0.19, "share_of_its_oxygens_on_Hf": 0.62}, "Ta": {"effective_coordination_number": 5.34, "oxygen_bond_angstrom": 1.952, "share_of_its_oxygens_on_Si": 0.33, "share_of_its_oxygens_on_Hf": 0.42}}, "Si_O_Si_bridges": 41, "oxygens_on_one_Si": 14, "O_O_bonds": 0}, "structure_from_the_learned_potentials": {"cell_angstrom": [10.5, 10.5, 30.0], "elements": "Si O Si O O Si Si O Si O O O O Si O Si O O O O Si O Si O O Si Si Si O O O O Si O O Si O O O Si O O O Si O Si O O O O O O O Si Si O O O O O O O Si Si Si O Si O O Si O O O Hf O O O Hf Hf O Hf O O O O O O O O O O Hf O O O Hf O O O Hf O O O O O Hf O O O Hf O Hf O Hf Hf O Hf O O O O O Hf Hf O Hf Hf O O O Hf O Hf Hf O O Hf O O O Hf O Hf Hf O O O Nb Nb O O O Nb Ta O O O O O O O O O Nb O O Nb O Nb O Ta O", "tags": "0000110001101111111110100001111010101101010011010100110011100000000011001221112122121221222111111121221122212212212212111222111122122112212221111111111111111111111111111111", "positions_angstrom": [[4.75, 7.036, 8.763], [2.42, 5.132, 6.017], [0.911, 1.338, 6.282], [9.968, 1.146, 5.513], [7.824, 9.117, 10.35], [7.42, 5.746, 9.458], [4.015, 5.354, 6.395], [6.361, 6.863, 8.973], [9.177, 10.267, 5.946], [10.151, 8.316, 9.672], [2.514, 2.304, 13.678], [8.077, 5.046, 8.116], [0.765, 4.593, 13.192], [3.545, 2.239, 10.278], [6.77, 4.793, 10.626], [6.48, 5.626, 17.064], [2.577, 6.954, 12.136], [5.166, 2.791, 15.215], [4.304, 1.211, 9.254], [2.131, 8.549, 9.916], [1.726, 4.616, 9.558], [4.184, 5.686, 8.004], [3.211, 8.058, 11.061], [8.884, 2.545, 8.228], [4.571, 6.675, 5.607], [6.017, 2.934, 6.37], [1.333, 4.062, 6.611], [8.017, 0.212, 10.685], [2.53, 5.879, 14.641], [6.968, 6.001, 13.159], [2.197, 1.408, 10.744], [9.097, 10.41, 7.586], [10.359, 3.997, 12.025], [2.568, 8.235, 5.626], [3.054, 3.82, 10.163], [8.727, 3.839, 7.255], [9.475, 8.234, 12.23], [6.912, 1.101, 9.918], [7.56, 3.459, 6.165], [6.128, 6.97, 14.187], [10.188, 4.301, 6.618], [7.532, 0.264, 12.212], [1.618, 2.688, 5.776], [0.97, 7.788, 8.979], [1.43, 6.203, 9.194], [8.975, 8.025, 10.698], [4.386, 8.223, 7.703], [10.383, 2.356, 12.245], [6.209, 0.022, 7.622], [9.451, 0.732, 10.042], [0.701, 8.116, 7.444], [10.209, 9.089, 5.426], [8.838, 4.441, 12.167], [3.388, 6.057, 13.258], [6.171, 10.5, 5.992], [0.667, 1.459, 7.882], [8.528, 6.532, 10.345], [3.827, 2.905, 18.961], [4.216, 7.094, 10.241], [5.818, 1.536, 5.531], [7.659, 10.104, 5.416], [1.819, 3.884, 8.132], [4.148, 8.184, 6.08], [5.887, 1.155, 8.732], [1.2, 8.951, 6.14], [4.926, 4.071, 5.978], [9.696, 1.158, 8.472], [5.078, 9.391, 5.491], [2.852, 3.563, 16.43], [7.254, 4.71, 12.204], [1.77, 10.483, 6.152], [5.759, 2.565, 7.941], [1.818, 9.53, 19.074], [4.244, 2.548, 24.16], [0.244, 9.552, 22.571], [6.491, 4.299, 20.816], [0.046, 2.616, 15.329], [5.296, 9.605, 20.51], [6.91, 7.798, 23.057], [6.32, 2.11, 18.705], [4.247, 6.047, 24.158], [3.101, 0.799, 24.581], [0.485, 7.779, 17.196], [5.543, 7.796, 24.529], [0.574, 5.47, 16.151], [0.246, 6.05, 22.571], [5.494, 9.55, 22.573], [8.153, 7.944, 17.075], [0.291, 4.298, 24.526], [8.02, 2.548, 22.768], [8.022, 6.048, 22.766], [1.44, 4.038, 15.005], [6.628, 7.695, 20.876], [4.549, 2.256, 11.515], [3.995, 4.317, 20.951], [5.414, 5.982, 20.375], [6.603, 0.844, 20.95], [9.248, 1.15, 20.35], [8.35, 4.298, 24.579], [10.365, 6.024, 20.456], [5.492, 2.549, 22.572], [3.102, 7.799, 24.58], [8.684, 1.43, 17.353], [1.366, 7.772, 20.86], [0.241, 2.547, 22.568], [9.496, 2.547, 24.156], [3.1, 4.299, 24.584], [1.03, 0.722, 17.271], [5.542, 4.297, 24.529], [9.498, 9.547, 24.159], [9.348, 7.812, 20.741], [9.495, 6.047, 24.156], [0.294, 0.799, 24.528], [7.973, 7.941, 19.187], [1.659, 4.298, 23.055], [2.772, 9.549, 22.769], [2.491, 0.988, 18.848], [5.494, 6.048, 22.572], [6.587, 9.568, 18.979], [1.394, 4.35, 21.028], [9.594, 7.343, 14.867], [8.352, 0.8, 24.584], [4.246, 9.548, 24.158], [6.909, 0.798, 23.058], [9.303, 6.353, 18.7], [0.159, 9.539, 20.403], [5.788, 9.864, 12.754], [9.202, 9.588, 18.973], [2.769, 2.549, 22.77], [2.773, 6.047, 22.769], [5.37, 2.567, 20.398], [5.542, 0.8, 24.53], [1.659, 0.798, 23.054], [2.554, 7.607, 19.093], [4.138, 7.992, 20.241], [8.021, 9.549, 22.775], [1.661, 7.798, 23.055], [4.082, 0.651, 20.179], [8.352, 7.795, 24.583], [0.293, 7.8, 24.527], [6.908, 4.298, 23.055], [9.407, 4.281, 20.477], [7.77, 0.75, 19.064], [10.486, 2.657, 20.539], [8.013, 5.199, 16.635], [9.6, 10.194, 14.975], [3.824, 1.038, 17.301], [10.096, 1.074, 16.264], [1.749, 7.213, 15.974], [0.473, 4.249, 10.536], [4.143, 9.214, 11.726], [6.577, 8.515, 13.969], [1.44, 1.368, 12.452], [4.796, 2.783, 13.321], [5.023, 0.853, 13.632], [6.028, 6.48, 15.73], [1.405, 5.865, 19.057], [4.617, 7.021, 13.611], [3.84, 5.836, 19.02], [1.502, 8.478, 14.589], [1.313, 0.814, 20.866], [6.479, 6.419, 18.545], [6.5, 3.453, 12.899], [2.686, 4.372, 19.584], [3.127, 7.618, 17.078], [0.863, 10.205, 12.839], [4.462, 2.782, 16.926], [1.375, 2.784, 19.037], [10.226, 8.782, 13.911], [5.516, 4.378, 17.325], [9.328, 6.584, 16.784], [3.918, 4.539, 13.028]]}, "structure_after_r2SCAN": {"cell_angstrom": [10.5, 10.5, 30.0], "elements": "Si O Si O O Si Si O Si O O O O Si O Si O O O O Si O Si O O Si Si Si O O O O Si O O Si O O O Si O O O Si O Si O O O O O O O Si Si O O O O O O O Si Si Si O Si O O Si O O O Hf O O O Hf Hf O Hf O O O O O O O O O O Hf O O O Hf O O O Hf O O O O O Hf O O O Hf O Hf O Hf Hf O Hf O O O O O Hf Hf O Hf Hf O O O Hf O Hf Hf O O Hf O O O Hf O Hf Hf O O O Nb Nb O O O Nb Ta O O O O O O O O O Nb O O Nb O Nb O Ta O", "tags": "0000110001101111111110100001111010101101010011010100110011100000000011001221112122121221222111111121221122212212212212111222111122122112212221111111111111111111111111111111", "positions_angstrom": [[4.75, 7.036, 8.763], [2.42, 5.132, 6.017], [0.911, 1.338, 6.282], [9.968, 1.146, 5.513], [7.82, 9.128, 10.299], [7.413, 5.74, 9.458], [4.015, 5.354, 6.395], [6.361, 6.863, 8.973], [9.177, 10.267, 5.946], [10.165, 8.314, 9.704], [2.595, 1.994, 13.46], [8.077, 5.046, 8.116], [0.703, 4.682, 13.217], [3.579, 2.317, 10.242], [6.753, 4.807, 10.634], [6.276, 5.924, 17.019], [2.482, 6.993, 12.079], [4.963, 2.842, 15.259], [4.322, 1.226, 9.263], [2.141, 8.572, 9.859], [1.721, 4.631, 9.561], [4.184, 5.686, 8.004], [3.182, 8.088, 11.037], [8.884, 2.545, 8.228], [4.571, 6.675, 5.607], [6.017, 2.934, 6.37], [1.333, 4.062, 6.611], [8.047, 0.212, 10.662], [2.346, 6.21, 14.636], [7.029, 6.084, 13.144], [2.173, 1.526, 10.577], [9.097, 10.41, 7.586], [10.337, 4.016, 12.057], [2.568, 8.235, 5.626], [3.098, 3.906, 10.137], [8.727, 3.839, 7.255], [9.355, 8.216, 12.24], [6.918, 1.088, 9.914], [7.56, 3.459, 6.165], [6.052, 7.032, 14.062], [10.188, 4.301, 6.618], [7.606, 0.281, 12.196], [1.618, 2.688, 5.776], [0.97, 7.788, 8.979], [1.42, 6.207, 9.18], [8.952, 8.021, 10.685], [4.386, 8.223, 7.703], [10.412, 2.381, 12.278], [6.209, 0.022, 7.622], [9.48, 0.74, 10.041], [0.701, 8.116, 7.444], [10.209, 9.089, 5.426], [8.779, 4.368, 12.177], [3.223, 6.093, 13.252], [6.171, 10.5, 5.992], [0.667, 1.459, 7.882], [8.531, 6.524, 10.326], [3.458, 3.251, 18.922], [4.215, 7.129, 10.242], [5.818, 1.536, 5.531], [7.659, 10.104, 5.416], [1.819, 3.884, 8.132], [4.148, 8.184, 6.08], [5.887, 1.155, 8.732], [1.2, 8.951, 6.14], [4.926, 4.071, 5.978], [9.696, 1.158, 8.472], [5.078, 9.391, 5.491], [2.684, 3.829, 16.38], [7.211, 4.74, 12.226], [1.77, 10.483, 6.152], [5.759, 2.565, 7.941], [1.517, 9.891, 19.058], [3.818, 2.924, 24.095], [-0.182, 9.928, 22.507], [6.082, 4.651, 20.713], [-0.2, 2.994, 15.373], [4.891, 9.983, 20.428], [6.484, 8.174, 22.992], [5.77, 2.399, 18.499], [3.821, 6.423, 24.094], [2.675, 1.175, 24.517], [0.364, 8.107, 17.309], [5.117, 8.173, 24.465], [0.38, 5.82, 16.209], [-0.18, 6.426, 22.507], [5.069, 9.927, 22.509], [7.969, 8.388, 17.02], [-0.134, 4.674, 24.462], [7.594, 2.924, 22.704], [7.597, 6.425, 22.702], [1.23, 4.403, 15.15], [6.246, 8.071, 20.812], [4.561, 2.317, 11.496], [3.601, 4.689, 20.907], [5.036, 6.37, 20.279], [6.184, 1.22, 20.843], [8.605, 1.999, 19.947], [7.925, 4.675, 24.515], [10.026, 6.414, 20.425], [5.066, 2.926, 22.508], [2.677, 8.175, 24.516], [8.158, 1.582, 17.01], [1.016, 8.108, 20.789], [-0.185, 2.923, 22.504], [9.07, 2.923, 24.092], [2.674, 4.675, 24.52], [0.532, 1.048, 17.292], [5.116, 4.673, 24.464], [9.073, 9.924, 24.095], [8.972, 8.187, 20.732], [9.07, 6.423, 24.092], [-0.132, 1.176, 24.464], [7.62, 8.338, 19.167], [1.233, 4.675, 22.991], [2.347, 9.925, 22.705], [2.088, 1.361, 18.785], [5.069, 6.424, 22.507], [6.181, 9.896, 18.889], [1.017, 4.739, 20.966], [9.711, 7.715, 14.947], [7.927, 1.176, 24.519], [3.82, 9.925, 24.094], [6.483, 1.175, 22.994], [9.003, 6.793, 18.691], [-0.138, 9.823, 20.362], [5.766, 9.98, 12.638], [8.809, 10.052, 19.076], [2.344, 2.925, 22.706], [2.348, 6.424, 22.705], [4.973, 2.929, 20.347], [5.117, 1.176, 24.466], [1.233, 1.174, 22.99], [2.186, 7.944, 18.924], [3.771, 8.35, 20.112], [7.595, 9.925, 22.711], [1.235, 8.174, 22.991], [3.638, 1.023, 20.179], [7.926, 8.172, 24.518], [-0.132, 8.176, 24.463], [6.483, 4.674, 22.991], [9.012, 4.753, 20.509], [7.334, 1.118, 18.813], [10.063, 3.105, 20.453], [7.854, 5.585, 16.662], [9.555, 10.59, 14.678], [3.43, 1.316, 17.303], [9.738, 1.403, 16.115], [1.502, 7.59, 15.88], [0.489, 4.27, 10.572], [4.077, 9.273, 11.706], [6.45, 8.583, 13.807], [1.417, 1.299, 12.253], [4.635, 2.799, 13.357], [5.113, 0.921, 13.648], [5.877, 6.716, 15.637], [1.065, 6.202, 19.001], [4.589, 6.902, 13.411], [3.505, 6.167, 18.917], [1.427, 8.904, 14.54], [0.746, 1.188, 20.778], [6.192, 6.768, 18.47], [6.312, 3.612, 12.969], [2.318, 4.731, 19.526], [2.901, 7.969, 16.967], [0.794, 10.08, 12.438], [4.308, 2.984, 16.978], [1.001, 3.19, 18.972], [10.165, 9.086, 13.75], [5.317, 4.666, 17.232], [9.133, 7.012, 16.806], [3.573, 4.501, 13.176]]}, "run_times": ["melt and quench of 2 cells with the learned potential PET-MAD, 64 runs (172 atoms): 2,526 to 6,703 s each on 4 vCPUs (AMD EPYC, Intel Xeon).", "r²SCAN relaxation, 128 runs (172 atoms): 105 to 1,336 s each on 16 vCPUs (AMD EPYC, Intel Xeon).", "HSE06 single point, 4 runs (172 atoms): 536 to 884 s each on 16 vCPUs (AMD EPYC)."]}